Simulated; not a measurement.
{"formula": "CsTbGeS4", "space_group": "P2_1", "property": "relaxed structure and formation energy", "method": {"name": "r²SCAN+rVV10", "program": "our DFT code"}, "notes": ["A learned potential took the relaxation's first steps, and DFT finished it. No distortion of lower symmetry was looked for, except any that an order of spins or orbitals brings, so the crystal may be unstable against one.", "The hull is built from a list of measured and predicted phases of these elements, in the same method. Most of those were relaxed by a learned potential and then loosely by DFT, which in a few left the potential's cell as it was.", "A label such as S1 counts that element's sites, in the structure's order.", "Tb is calculated as trivalent, with its 4f electrons held in the core, so their moment and levels are left out. Its PAW file is pslibrary's, regenerated with an added f projector that was set by agreement with VASP.", "Holding 4f in the core leaves false steps in formation energy from one lanthanide to the next. The energy above the hull mostly cancels these steps. A frozen 4f shell overstates the lanthanides' contraction. In our r²SCAN tests against measured cells, insulators' volumes were typically 2% too large with Pr or Nd and 1 to 2% too small with Dy to Tm, against 0.5% too large with Y, La or Lu.", "The gap in r²SCAN+rVV10 is usually too narrow, but the 4f levels that are left out, above all Pr's and Tb's, can really lie inside a wide gap, and make the real one narrower still."], "values": {"formation_energy_eV_per_atom": -1.515, "energy_above_hull_meV_per_atom": 0, "band_gap_eV": 2.84, "gap_is_direct": false, "least_direct_gap_eV": 2.94, "density_g_per_cm3": 4.3, "volume_Å3_per_atom": 27.18, "magnetic_order_without_4f_moments": "none", "dimensions_of_bonding": 3, "is_polar": true, "nearest_neighbours_Å": {"Ge–S": 2.18, "Tb–S": 2.78, "Cs–S": 3.42}, "neighbours": {"Cs": "9 S at 3.42 to 4.16 Å and 1 Ge at 3.92 Å [1 more S at 4.59 Å]", "Tb": "7 S at 2.78 to 2.97 Å", "Ge": "4 S (1 at 2.18, 1 at 2.21 and 2 at 2.22 Å) [GeS₄ tetrahedron, angles 101 to 117°]", "S1": "1 Ge at 2.21 Å, 2 Tb at 2.78 and 2.97 Å and 1 Cs at 3.42 Å", "S2": "1 Ge at 2.18 Å, 1 Tb at 2.81 Å and 4 Cs (3 at 3.52 to 3.63 and 1 at 4.16 Å)", "S3 and S4": "1 Ge at 2.22 Å, 2 Tb at 2.81 to 2.88 Å and 2 Cs at 3.58 to 3.76 Å"}, "shortest_distances_of_other_pairs_Å": {"Tb–Ge": 3.38}, "lowest_mixture_of_other_formulas": [{"formula": "Cs2Ge2S5", "space_group": "C2/c", "share_of_atoms": 0.643, "formation_energy_eV_per_atom": -0.951, "structure_is_from": "the Materials Project"}, {"formula": "Tb2S3", "space_group": "Pnma", "share_of_atoms": 0.357, "formation_energy_eV_per_atom": -2.447, "structure_is_from": "the Materials Project"}], "energy_above_that_mixture_meV_per_atom": -29}, "measured": ["Measured on CsTbGeS4 (orthorhombic): density 4.282 g/cm³ (single crystal, calculated from X-ray cell)."], "structure": {"cell": {"a": 6.421, "b": 6.726, "c": 9.34, "beta": 109.39}, "sites": [["Cs", "2a", 0.2377, 0, 0.4387], ["Tb", "2a", 0.2703, 0.0224, 0.9537], ["Ge", "2a", 0.2888, 0.4872, 0.1668], ["S", "2a", 0.0671, 0.4224, 0.9345], ["S", "2a", 0.0908, 0.492, 0.317], ["S", "2a", 0.4598, 0.7481, 0.7943], ["S", "2a", 0.4954, 0.7574, 0.19]], "relaxed_in": "r²SCAN+rVV10", "before_relaxation": {"source": "a calculated one from the Open Quantum Materials Database", "space_group": "P2_1", "cell": {"a": 6.542, "b": 6.775, "c": 9.411, "beta": 107.95}, "sites": [["Cs", "2a", 0.2348, 0, 0.4373], ["Tb", "2a", 0.2721, 0.0222, 0.9536], ["Ge", "2a", 0.2779, 0.4864, 0.1634], ["S", "2a", 0.0653, 0.415, 0.9349], ["S", "2a", 0.0758, 0.4921, 0.3123], ["S", "2a", 0.4715, 0.7495, 0.7964], ["S", "2a", 0.4846, 0.7555, 0.1854]]}}, "notes_on_the_results": {"notes": ["Through its 7 S, Tb shares edges with 2 Tb and 3 Ge, and corners with 2 Tb and 1 Ge. Through its 4 S, Ge shares edges with 3 Tb, and a corner with 1 Tb. That count leaves out Cs.", "The formation energy is relative to bcc Cs, hcp Tb (taken without spin, though weak 5d moments would lower that metal by about 20 meV per atom in r²SCAN with 4f frozen), diamond Ge and orthorhombic S₈.", "Another structure of this formula, one built by analogy with a form of CsSmGeS₄, in space group P2_12_12_1, is level with the crystal, and has nearly the same volume.", "No moments survive from a start with parallel spins.", "The band gap is indirect, from Γ to the zone-boundary point k = (0.5, 0, 0). The least direct gap lies at Γ. Here k is in the reciprocal axes of the conventional cell."], "on_the_method": {"known_error": "On compounds with a large volume per atom in our tests, it missed measured formation enthalpies by 0.06 eV per atom and volumes by 1.7% on average. Its competing phases and elements may have used any of our builds. Put on one zero, their energies agreed within 0.13 meV per atom in nine of ten, but about one magnetic run in fifty ended in another state."}}, "run_times": {"relaxation_and_ground_state": ["The learned potential PET-OMat, first guess at the structure, which DFT may not use (14 atoms): 8 s on 4 vCPUs (Intel Xeon).", "Our DFT code, r²SCAN+rVV10 single point (14 atoms, 24 k-points, spin-polarised): 52 s on 4 vCPUs (Intel Xeon).", "Our DFT code, r²SCAN+rVV10 single point (14 atoms, 96 k-points): 14 s on 16 vCPUs (Intel Xeon).", "Our DFT code, r²SCAN+rVV10 relaxation (14 atoms, 24 k-points, 6 steps): 18 s on 16 vCPUs (Intel Xeon).", "Our DFT code, r²SCAN+rVV10 single point with band energies, 2 runs (14 atoms, 24 k-points): 8 s (bands at 30 k-points) and 18 s (bands at 84 k-points) on 16 vCPUs.", "Together these used 19 vCPU-minutes."]}}